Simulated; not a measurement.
{"molecule": "Sn(acac)2", "what": "The cross section and rate for the ionisation of bis(acetylacetonato)tin by electrons, with its polarisability, in the gas", "formula": "C10H14O4Sn", "ligands": {"acac": "acetylacetonato"}, "about": "Each species is calculated as one molecule in vacuum, in its lowest form found. Molecules are chosen to fill series, and some have never been made.", "series": ["The ions of M(acac)2, in the gas", "The ions of SnX2, in the gas", "The ions of Sn(OH)₂₋ₙ(acac)ₙ, in the gas"], "method": {"structure": "The lowest form found of the neutral, a singlet, from starts that the learned potential OrbMol-v2 proposed. It was relaxed in ωB97X-D3(BJ), in PySCF.", "cross_section": "The binary-encounter-Bethe (BEB) model of Kim and Rudd (Phys. Rev. A 50, 3954), a formula with no fitted constant, on the binding and kinetic energies of Hartree–Fock orbitals from PySCF 2.15.1. Those are in def2-TZVP. The level with the largest share (98%) of the orbital that ωB97X-D3(BJ)'s ion lacks is moved to ωB97M-V's vertical ionisation energy, as is any that lies above that, and the others keep Hartree–Fock's energies, which are often too deep. The rates depend strongly on those levels, so they're rougher than the peak. It's the total over all the ions that a collision gives, but leaves out excitation followed by autoionisation. Orbitals of like energies are listed together. Atoms beyond Ne have that basis uncontracted, and SBKJC core potentials, after Huo and Kim (Chem. Phys. Lett. 319, 576). Ionisation from those cores is left out.", "on_G₀W₀'s_levels": "The same sum, on ωB97X-D3(BJ)'s orbitals in that basis, with their binding energies from PySCF's G₀W₀ (density-fitted, by analytic continuation), and with no level moved. Each estimates a band of the photoelectron spectrum, without spin–orbit coupling, though beyond about 20 eV a real band often breaks up into satellites. Levels that DFT puts deeper than 40 eV only keep DFT's energies, and are marked so. A level's make-up is Löwdin's, in the free atoms' orbitals.", "dipole_and_polarisability": "ωB97M-V without its VV10 term, in PySCF, with all electrons in x2c-TZVPPall and diffuse functions. The polarisability is the electronic part alone, from the dipole in small static fields."}, "checks_against_measurements": ["On 13 measured peak cross sections of main-group molecules (etchants, CO2 and halides of Si, Ga, Ge and Sn), BEB on Hartree–Fock's levels is off by a mean of 1.54 Å² (20.6%), and it misses the limits that were set beforehand (20% in values, 50% in their differences, and 85% of those with the right sign). Its mean signed error is -9.8%, and its largest is 3.71 Å². Its differences between related molecules are 38% off, and 10 of the 11 that are clearly not zero have the right sign. On those 13, BEB on G₀W₀'s levels is off by 22.7%, and misses the limits too. On 7 more (alcohols, oxides of nitrogen and C2H2), which are too few to judge, the two are off by 12.5% and 20.6%, or 16.1% and 19.5% with a rough value for SiMe4.", "The rates, and the cross sections away from the peak, aren't checked.", "On 240 measured photoelectron bands up to 20 eV, of 50 small closed-shell molecules with no metal (matched in order), G₀W₀ is off by a mean of 0.24 eV (1.6%) and at most 1.0 eV, which passes the limit of 3% that was set beforehand. On 58 measured first bands of closed shells, many with heavy atoms, G₀W₀ is off by a mean of 0.15 eV (1.3%) and at most 0.5 eV, which passes the limit of 3% that was set beforehand. Radicals' aren't checked.", "On 16 measured polarisabilities (of hydrides, halides, three metallocenes and OsO4), ωB97M-V is off by a mean of 0.31 Å³ (3.6%), which passes the limit of 6% that was set beforehand, as do its trends. It had no case like this one, so this counts as unchecked."], "vertical_ionisation_energy_eV": {"ωB97M-V": 8.43, "PBE0-D3(BJ)": 8.17, "r²SCAN-D4": 7.97, "B2GP-PLYP-D3(BJ)": 8.48}, "Hartree–Fock_orbitals_[binding_eV,kinetic_eV,electrons]": [[8.9, 23.9, 2], [9.2, 37.7, 4, "moved to the ionisation energy"], [11.4, 59.5, 4], [12.8, 55.3, 2], [13.3, 52.4, 2], [13.8, 46.0, 4], [13.9, 47.2, 2], [14.7, 35.9, 4], [14.8, 33.4, 2], [15.3, 40.4, 2], [15.4, 30.1, 4], [15.9, 36.0, 2], [16.1, 33.0, 4], [16.4, 35.9, 4], [16.4, 45.9, 2], [17.1, 32.9, 2], [18.0, 37.0, 2], [18.1, 43.5, 4], [18.6, 46.9, 2], [19.9, 52.1, 2], [21.0, 44.3, 2], [21.9, 46.7, 4], [26.0, 37.6, 4], [27.5, 40.0, 4], [28.9, 44.4, 4], [37.2, 70.8, 6], [37.8, 66.8, 2], [306.6, 435.9, 20], [559.0, 794.4, 8]], "BEB_cross_section_Å²": {"10 eV": 0.812, "12 eV": 2.02, "15 eV": 4.23, "20 eV": 10.1, "30 eV": 19.9, "50 eV": 28.6, "70 eV": 30.9, "100 eV": 30.6, "200 eV": 24.9, "500 eV": 14.9, "1000 eV": 9.1}, "its_peak": {"eV": 80, "Å²": 31.1}, "BEB_rate_coefficient_for_Maxwellian_electrons_m³_per_s": {"kT = 2 eV": {"value": 1e-15, "with_the_methods'_highest_and_lowest_ionisation_energies": [1e-15, 1.3e-15]}, "kT = 3 eV": {"value": 6.8e-15, "with_the_methods'_highest_and_lowest_ionisation_energies": [6.8e-15, 7.7e-15]}, "kT = 5 eV": {"value": 4e-14, "with_the_methods'_highest_and_lowest_ionisation_energies": [4e-14, 4.3e-14]}, "kT = 10 eV": {"value": 2e-13, "with_the_methods'_highest_and_lowest_ionisation_energies": [2e-13, 2.1e-13]}}, "on_G₀W₀'s_levels": {"G₀W₀_levels_[binding_eV,kinetic_eV,electrons,make-up]": [[8.7, 31.8, 2, "40% Sn 5s, 26% Sn 5p"], [8.7, 42.5, 4, "61% C 2p, 34% O 2p"], [9.7, 62.0, 4, "68% O 2p, 26% C 2p"], [11.0, 57.4, 2, "71% O 2p"], [11.7, 53.4, 2, "57% O 2p"], [12.3, 49.0, 4, "56% O 2p, 30% C 2p"], [12.6, 42.8, 2, "42% C 2p, 38% O 2p"], [13.4, 36.9, 4, "50% C 2p, 27% H 1s"], [13.6, 35.5, 2, "59% C 2p, 30% H 1s"], [13.9, 44.4, 2, "46% C 2p, 26% O 2p"], [14.3, 29.7, 4, "56% C 2p, 36% H 1s"], [14.5, 39.0, 2, "54% C 2p"], [14.5, 43.3, 4, "50% C 2p, 28% O 2p"], [14.9, 31.3, 6, "59% C 2p, 21% H 1s"], [15.5, 32.3, 2, "59% C 2p, 24% O 2p"], [16.1, 36.2, 2, "56% C 2p"], [16.1, 42.6, 4, "46% C 2p, 30% O 2p"], [16.5, 46.5, 2, "41% O 2p, 39% C 2p"], [17.4, 52.5, 2, "40% O 2p, 20% C 2p"], [18.6, 42.4, 2, "39% O 2p, 20% C 2p"], [19.2, 46.5, 4, "36% C 2p, 26% C 2s"], [22.6, 38.6, 4, "44% C 2s, 30% C 2p"], [23.9, 41.0, 4, "48% C 2s, 22% C 2p"], [24.6, 45.2, 4, "54% C 2s, 22% C 2p"], [31.2, 71.3, 6, "58% O 2s"], [31.7, 66.7, 2, "54% O 2s, 21% C 2s"], [280.5, 435.4, 20, "99% C 1s", "DFT's"], [522.7, 793.8, 8, "100% O 1s", "DFT's"]], "BEB_cross_section_Å²": {"10 eV": 0.697, "12 eV": 2.15, "15 eV": 5.34, "20 eV": 12.9, "30 eV": 24.1, "50 eV": 33.6, "70 eV": 35.9, "100 eV": 35.2, "200 eV": 28.3, "500 eV": 16.8, "1000 eV": 10.2}, "its_peak": {"eV": 76, "Å²": 36.0}, "BEB_rate_coefficient_for_Maxwellian_electrons_m³_per_s": {"kT = 2 eV": 1.1e-15, "kT = 3 eV": 8.1e-15, "kT = 5 eV": 4.9e-14, "kT = 10 eV": 2.5e-13}, "agreement": "Its first level, at 8.64 eV, is 2% above ωB97M-V's vertical ionisation energy. Its peak is 16% above that on Hartree–Fock's levels, and its rate at kT = 3 eV is 18% above theirs."}, "in_ωB97M-V": {"dipole_moment_D": 3.8, "mean_polarisability_Å³": 26.2}, "atoms_in_ωB97X-D3(BJ)_Å": "Sn 0.000 0.000 0.000; C 2.021 -3.417 -2.155; C 1.908 -2.095 -1.433; O 0.929 -1.970 -0.647; C 2.886 -1.096 -1.665; C 2.936 0.122 -0.983; C 4.102 1.056 -1.192; O 2.056 0.550 -0.153; H 1.153 -3.520 -2.825; H 1.964 -4.234 -1.420; H 2.946 -3.507 -2.740; H 3.699 -1.325 -2.354; H 3.718 2.003 -1.600; H 4.859 0.642 -1.871; H 4.562 1.278 -0.217; C 0.677 4.329 -1.103; C 0.376 2.864 -1.319; O -0.115 2.244 -0.336; C 0.643 2.283 -2.584; C 0.312 0.970 -2.926; C 0.501 0.490 -4.343; O -0.164 0.087 -2.126; H 1.006 4.837 -2.020; H 1.464 4.410 -0.337; H -0.220 4.825 -0.704; H 1.053 2.923 -3.365; H 0.867 1.280 -5.012; H 1.217 -0.347 -4.333; H -0.457 0.101 -4.720", "run_times": ["ωB97X-D3(BJ) relaxations of a neutral species, with its vibrations, and its single points in four functionals and with spin–orbit coupling, and its ions at that structure, its Hartree–Fock orbitals and its dipole in small fields, in PySCF (29 atoms): 4,101 s on 16 vCPUs (AMD EPYC).", "ωB97X-D3(BJ) single points of a neutral and its cation, with the neutral's Hartree–Fock orbitals and G0W0 levels, in PySCF (29 atoms): 621 s on 32 vCPUs (Intel Xeon)."]}